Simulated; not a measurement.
{"material": "amorphous Si₄₆N₃₄C₂₀ at 2.736 g/cm³", "nominal_atomic_percent": {"C": 20.0, "N": 34.0, "Si": 46.0}, "how_its_cells_were_made": "Learned potentials (NEPs) cooled 6 melts of about 100 atoms (starting temperature 4000 to 4600 K) at 8.7 to 160 K/ps, at the stated density. Of several coolings of each, the amorphous one of lowest energy was annealed by the learned potential PET-MAD. The amorphous ones were 6 from the NEP fitted to PBEsol. VASP, in r²SCAN+rVV10 without spin, then relaxed each glass's atoms at 0 K. Springs hindered gas molecules from forming while it was hot. The density is an input. So fast a quench leaves far more dangling bonds than a real film has, and the composition may really crystallise or unmix.", "cell": "Number 6 of 6. One cell's values scatter about the glass's.", "atoms_in_the_cell": {"C": 20, "N": 34, "Si": 46}, "structure": {"method": "A learned potential's quench, last relaxed in r²SCAN+rVV10 by our DFT code.", "cubic_cell_side_angstrom": 10.682, "positions_angstrom": {"C": [[2.67, 8.22, 10.67], [8.3, 8.91, 9.32], [6.79, 10.0, 4.38], [9.01, 3.1, 4.11], [1.9, 9.4, 2.92], [7.34, 6.28, 0.16], [3.09, 0.41, 0.03], [9.7, 10.52, 3.52], [8.03, 0.6, 0.93], [1.24, 9.4, 5.86], [0.7, 9.56, 8.82], [10.03, 2.61, 1.66], [4.7, 8.74, 2.23], [6.26, 0.77, 3.98], [5.51, 9.95, 10.06], [7.86, 3.33, 9.65], [7.32, 3.3, 6.99], [1.92, 6.65, 7.74], [9.41, 5.89, 2.26], [7.78, 6.17, 7.8]], "N": [[1.47, 6.56, 1.63], [7.58, 0.7, 8.73], [4.49, 2.51, 6.09], [8.47, 5.63, 5.1], [3.52, 9.02, 7.93], [5.71, 7.47, 8.7], [0.68, 4.42, 10.58], [5.05, 2.06, 8.75], [8.92, 7.94, 4.83], [4.21, 5.87, 1.41], [2.08, 4.33, 3.79], [10.27, 4.58, 8.1], [0.71, 6.62, 4.54], [3.43, 6.99, 3.77], [10.23, 7.41, 7.07], [0.89, 2.05, 9.68], [5.18, 1.58, 1.07], [9.03, 10.01, 6.54], [6.46, 6.57, 3.0], [4.79, 5.14, 7.29], [6.17, 9.66, 7.17], [7.89, 8.61, 1.92], [0.98, 1.52, 3.97], [4.01, 9.54, 5.26], [3.64, 1.82, 3.39], [6.24, 4.48, 4.91], [10.49, 6.91, 9.93], [2.49, 3.66, 8.04], [2.2, 2.63, 1.59], [10.43, 9.11, 0.91], [2.63, 0.82, 7.63], [3.49, 5.49, 9.82], [7.58, 3.63, 1.56], [6.05, 7.29, 5.74]], "Si": [[5.16, 9.07, 8.48], [2.13, 2.74, 3.38], [7.1, 4.5, 0.17], [5.94, 6.47, 7.34], [8.68, 6.93, 6.32], [6.88, 2.24, 8.46], [1.35, 8.56, 1.45], [7.79, 10.02, 7.74], [4.77, 6.91, 2.62], [5.72, 9.1, 5.6], [7.78, 6.87, 1.79], [1.1, 7.43, 6.04], [7.37, 7.25, 9.33], [2.23, 8.3, 8.83], [2.89, 9.96, 6.61], [0.06, 5.88, 0.71], [8.62, 9.67, 4.78], [4.04, 9.42, 0.51], [6.69, 6.1, 4.61], [9.99, 1.76, 3.43], [3.5, 1.54, 1.59], [0.87, 10.4, 4.0], [3.21, 5.25, 8.11], [3.6, 2.25, 7.62], [6.42, 9.36, 2.59], [4.81, 4.96, 0.11], [10.09, 8.67, 9.94], [4.83, 1.62, 4.56], [8.5, 2.38, 0.61], [9.72, 6.55, 4.02], [5.58, 3.87, 6.35], [9.11, 9.88, 1.83], [8.45, 4.37, 8.16], [10.57, 9.42, 7.12], [4.77, 0.99, 10.12], [2.02, 5.93, 3.54], [3.42, 8.8, 3.66], [7.35, 10.34, 10.16], [2.89, 6.48, 0.48], [9.01, 3.97, 2.52], [0.91, 3.64, 8.94], [0.82, 2.84, 0.64], [0.15, 6.25, 8.33], [7.91, 3.8, 5.26], [6.44, 0.83, 2.08], [1.76, 0.56, 9.26]]}}, "density": {"method": "It's an input.", "g_per_cm3": 2.74}, "pressure": {"method": "The static pressure at that density, in r²SCAN+rVV10 by our DFT code.", "known_error": "It was within 1.5 GPa of VASP's in 19 films. It depends on the quench, and isn't a prediction of a deposited film's stress.", "gpa": -8.6}, "thermal_conductivity": {"method": "Calculated by the harmonic theory of Allen and Feldman, in r²SCAN+rVV10 without spin, by our plane-wave PAW DFT code. That relaxed the cell's atoms again at its volume, to 0.003 eV/Å, and found its force constants by perturbation theory, at 500 eV and the k-point (¼, ¼, ¼). They were interpolated to 4×4×4 wavevectors, with the long-ranged forces of the Born charges. A mode's diffusivity sums its couplings to the others by the heat flux, and we gave that sum's delta function a Gaussian's standard deviation of 1.8 meV, which is four spacings of the lower half of the modes. The modes have Bose–Einstein statistics, and the structure is frozen at every temperature. Anharmonicity, the long free paths of sound waves, any electrons' heat and a film's interfaces are left out.", "known_error": "It failed its check, and can read far too low. For 17 films of silicon nitride, silicon and carbon at room temperature, it gave a median 0.7 of the measured value, and 0.4 to 1.0 for eight in ten. It told them apart no better than one constant does. Hydrogenated silicon came out at a third of the measured value, and a bulk diamond-like carbon at under a tenth. Three carbon films read 0.8 to 1.5 at room temperature, and 0.4 to 0.9 at 100 K.", "cautions": ["Some of these results are doubtful; see the notes after them."], "at_300_k_w_per_m_k": 1.3, "along_x_y_and_z_at_300_k_w_per_m_k": [1.37, 1.19, 1.33], "by_temperature_w_per_m_k": {"100 K": 0.477, "150 K": 0.775, "200 K": 1.0, "250 K": 1.17, "300 K": 1.3, "400 K": 1.46, "500 K": 1.55, "600 K": 1.61}, "notes_on_the_results": {"cautions": ["In this cell, halving or doubling the Gaussian changes the value at 100 K by 22%."]}}, "dielectric_response": {"method": "Perturbation theory in r²SCAN+rVV10 by our DFT code, on a shifted 2×2×2 mesh, with the ions' part from the harmonic modes at Γ. One soft mode can dominate that part in a cell.", "known_error": "These weren't checked against measurements, and defect levels in a quenched cell's gap can inflate them. In 16 cells the electronic constant was a median 7% above that of a method in VASP, and the static one 11%.", "electronic_dielectric_constant": 5.33, "static_dielectric_constant": 9.39, "mean_born_charges_e": {"C": -2.37, "N": -2.67, "Si": 3.0}}, "run_times": ["r²SCAN+rVV10 relaxation, perturbation theory with a field and Allen–Feldman sums in our DFT code (100 atoms): 672 s on 16 vCPUs (AMD EPYC)."]}